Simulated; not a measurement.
{"formula": "CuAs2O6", "space_group": "C2/m", "property": "magnetic ordering temperature, exchange couplings and magnons", "method": {"name": "r²SCAN+U (U = 3 eV on Cu) fit to collinear orders' energies, with a classical Monte Carlo", "program": "The DFT code and UppASD 6.0.2", "known_error": "Our tests had too few crystals with such spins to give its error."}, "notes": ["The couplings are from the energies of collinear orders, with the relaxed crystal held. 15 runs were made, in cells of up to 36 atoms. The k-meshes have 30 to 60 points.", "The magnons are from linear spin-wave theory without anisotropy.", "Without a U, this fit gave KCuF₃ five times its measured temperature, so with spins on Cu its temperatures may be far too high.", "The Curie–Weiss temperature is much rougher than an ordering temperature, and can have the wrong sign where couplings compete.", "A coupling's neighbours are the number of such pairs that an atom of its first site has, on average.", "With the same couplings, quantum spins S would have mean-field and Curie–Weiss temperatures (S + 1)/S times as large as these classical ones.", "With a U the couplings and magnons may still be too strong. Classical spins order too low, which can hide that in the temperature.", "The remaining notes are on the crystal's structure and ground state.", "In our tests on ten oxides and oxychlorides of divalent Cu, the gap in r²SCAN with a U missed measured ones by 0.4 eV on average, and was from 1.0 too narrow to 0.4 too wide.", "r²SCAN+U can choose the wrong magnetic order, or give one to a crystal that really has none.", "With a U, an order of the d orbitals can distort a crystal far more than it really does."], "caution": "Some of these results are doubtful; see the notes after them.", "structure": {"cell": {"a": 4.738, "b": 8.378, "c": 4.507, "beta": 94.78}, "sites": [["Cu", "2a", 0, 0, 0], ["As", "4h", 0, 0.3319, 0.5], ["O", "4i", 0.3474, 0, 0.2738], ["O", "8j", 0.1992, 0.182, 0.724]], "relaxed_in": "r²SCAN+U (U = 3 eV on Cu)", "starting_structure": "a calculated one, made by putting other elements into a structure from the Materials Project or the Crystallography Open Database and relaxing it with the learned potential PET-OMat"}, "values": {"neel_temperature_K": null, "mean_field_temperature_K": 27, "curie_weiss_temperature_K": -29, "model_keeps_the_order": true, "magnon_bandwidth_meV": 14, "fastest_magnon_speed_km_per_s": 13, "slowest_magnon_speed_km_per_s": 0.54, "mean_spins_with_what_they_induce_μB": {"Cu": 1.0}, "chief_couplings": [{"pair": "Cu–Cu", "distance_Å": 4.51, "neighbours": 2, "spins": "opposed", "J_meV": -0.04}, {"pair": "Cu–Cu", "distance_Å": 4.74, "neighbours": 2, "spins": "parallel", "J_meV": -0.04}, {"pair": "Cu–Cu", "distance_Å": 4.81, "neighbours": 4, "spins": "parallel", "J_meV": -0.04}, {"pair": "Cu–Cu", "distance_Å": 6.26, "neighbours": 2, "spins": "opposed", "J_meV": -3.38}, {"pair": "Cu–Cu", "distance_Å": 6.46, "neighbours": 4, "spins": "opposed", "J_meV": -0.09}]}, "ground_state": {"method": "r²SCAN+U", "program": "dft", "energy_above_hull_meV_per_atom": 0, "magnetic_order": "antiferromagnetic"}, "notes_on_the_results": {"notes": ["They are fitted to E = −Σ J e·e over pairs of unit vectors, so a positive J favours parallel spins. There are 6 couplings, out to 9.0 Å, which take in those of longer bonds. Of the couplings, 1 is too small to tell from none, and taken as none. The fit has no separate term for 4 bonds within that reach. The fit misses the energies by 0.03 meV per spin, where those energies span 7.2 meV per spin.", "All of one atom's couplings add up to: Cu +6.96 meV. In such a sum each counts as positive where it favours this order. In the model, parallel spins lie 7.2 meV per spin above this order, with the structure held.", "In the model this order is stable against every small turn, so no spiral, canting or other order lies lower.", "In a classical Monte Carlo (UppASD) it orders at 5.9 K, against 27 K in mean field. Its couplings of over a twentieth of the strongest join the spins only into chains. The Monte Carlo's figure then rests on what little holds the order together, and on the shape of the sample that was simulated, so it isn't given as a value. Whether and where the real crystal orders would also depend on quantum fluctuations and on the anisotropy, which is left out.", "The remaining notes are on the crystal's structure and ground state.", "The crystal's relaxation began in space group P-31m with 9 atoms in the primitive cell, and didn't keep that symmetry.", "Learned potentials relaxed some other structures of this formula and put them higher, and DFT didn't calculate them, so one may still be lower."]}, "run_times": {"this_property": ["r²SCAN+U single point, 2 runs (18 atoms, 60 k-points, spin-polarised): 22 to 28 s each on 4 vCPUs (AMD EPYC).", "r²SCAN+U single point, 13 runs (36 atoms, spin-polarised): from 11 s to 29 s (both of those: 36 k-points) on 16 vCPUs (AMD EPYC), summing to 3.7 min.", "UppASD, classical Heisenberg Monte Carlo temperature scan with the model's ground state and spin waves (2 spins and 14 couplings per cell, supercells of some thousands of spins): 15 s on 16 vCPUs (Intel Xeon).", "Together these used 67 vCPU-minutes."]}}